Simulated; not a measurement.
{"formula": "NaO2", "space_group": "Pbca", "property": "refractive index and optical absorption", "method": {"name": "r²SCAN by independent particles, moved to HSE06's gap, without excitons, local fields, phonons or spin–orbit coupling", "program": "dft", "known_error": "We have no test on magnets, and in our tests on 54 other crystals with direct gaps over 1.2 eV, it missed the refractive index measured below the gap by 3% on average."}, "notes": ["The onsets share the error of HSE06's gap. We have no test on such magnets, and in our tests on 44 magnetic insulators of 3d metals HSE06 missed the measured gap by 0.7 eV on average.", "The remaining notes are on the crystal's structure and ground state.", "The crystal's structure is within 0.1 Å of space group Cmce.", "Where the moments lie on non-metals, the gap in r²SCAN can be far narrower than a hybrid functional's.", "r²SCAN can choose the wrong magnetic order, or give one to a crystal that really has none."], "caution": "Some of these results are doubtful; see the notes after them.", "structure": {"cell": {"a": 4.826, "b": 5.623, "c": 5.623}, "sites": [["Na", "4a", 0, 0, 0], ["O", "8c", 0.0039, 0.0858, 0.4177]], "relaxed_in": "r²SCAN", "starting_structure": "a calculated one from the Materials Project"}, "values": {"refractive_index_at_long_wavelengths": 1.93, "electronic_permittivity": 3.73, "refractive_index_at_589_nm": 2.54, "refractive_index_at_589_nm_by_polarisation": {"along a": 2.6, "along b": 2.32, "along c": 2.68}, "birefringence_at_long_wavelengths": 0.179, "birefringence_at_589_nm": 0.362, "abbe_number": null, "onset_of_direct_absorption_at_1_per_μm_eV": 2.39, "onset_above_band_gap_eV": 0.28, "onset_of_direct_absorption_at_10_per_μm_eV": 2.5, "direct_absorption_at_589_nm_per_μm": 0, "efficiency_of_an_ideal_solar_cell_0.5_μm_thick_by_direct_absorption_percent": 12.9}, "ground_state": {"method": "r²SCAN", "program": "dft", "energy_above_hull_meV_per_atom": 0, "magnetic_order": "ferromagnetic", "kind_of_order_is_decided_in_this_method": false}, "notes_on_the_results": {"notes": ["Every transition is moved up by 1.88 eV, which makes the least direct gap 2.19 eV, as in HSE06. The band gap in HSE06 is 2.11 eV, and without phonons nothing is absorbed between the two. The calculated cell is nearly 2 copies of a smaller one, whose bands it folds together, so the least direct gap here may be an indirect gap of that smaller cell.", "The transition across r²SCAN's least direct gap, at Γ in this cell's folded zone, is forbidden or nearly so: its Kane energy 2|p|²/m is under 0.01 eV. No transition at that point up to 3.0 eV higher has a mean Kane energy of 1 eV.", "The polarisations' onsets lie close together: their spread, from where one reaches 1 per μm to where all do, is 0.02 eV.", "Up to 9 eV, the mean ε₂, smoothed by 0.1 eV, has peaks of 16 at 2.7 eV and 3.3 at 7.5 eV.", "The mean index rises by 2.5616 from 656 to 486 nm, for an Abbe number of 0.6, which doesn't count, since the crystal absorbs at or near those wavelengths.", "Sunlight (AM1.5G) offers 12.4 mA/cm² above the band gap of 2.11 eV, of which a film 500 nm thick on a mirror, with no reflection at its front, absorbs 7.8 by direct transitions. With only the radiative loss of a perfect absorber with that gap, a film's efficiency would be 12.9%. That is as uncertain as the absorption near the edge.", "The shift exceeds the gap that it corrects, so the strength of the absorption near the edge is uncertain. Where that absorption is strong, the index is uncertain too, even at long wavelengths. In a magnet one shift for all transitions is crude, and those within an ion's own shell, which colour many such crystals, are missing. Local fields, which are strong in a molecule or a molecular ion, would lower the index most along its bonds, and can halve the birefringence.", "The remaining notes are on the crystal's structure and ground state.", "The crystal's relaxation moved far from the starting structure.", "The crystal's relaxation began in space group Pa-3 with 12 atoms in the primitive cell, and didn't keep that symmetry.", "The magnetic order is undecided, since an order that lay near or below parallel spins in rougher runs has no final run on this structure.", "The gap depends on the magnetic order: on the k-points of the final runs in r²SCAN, an order with opposed spins at +3.5 meV per O has a gap about 0.4 eV wider than the given order's."]}, "run_times": {"this_property": ["HSE06 single point with band energies (12 atoms, 54 k-points, bands at 7 k-points, spin-polarised): 56 s on 16 vCPUs (AMD EPYC).", "r²SCAN single point with independent-particle optics, 2 runs (12 atoms, 250 k-points, spin-polarised): 5.0 min (1 k-point for the optics, 15 empty bands) and 10 min (35 empty bands, k·p interpolation between the k-points) on 4 vCPUs (AMD EPYC).", "Together these used 75 vCPU-minutes."]}}